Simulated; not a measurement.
{"formula": "Nb2O2F3", "space_group": "C2/c", "property": "infrared spectrum", "method": {"name": "r²SCAN, from the harmonic vibrations at Γ and the Born charges, with those charges from Berry phases, and with the electronic permittivity in HSE06", "program": "dft", "known_error": "In our tests of r²SCAN on 200 measured infrared and Raman lines of 41 crystals, half of the frequencies were within 1.6% and nine in ten within 7%, soft ones worst, but no intensity was compared with a measurement; none of those tests was on a magnet."}, "notes": ["In our tests HSE06's electronic permittivity was 5% below the measured one in MnO, and 7 to 25% below PBEsol+U's in four oxides.", "By symmetry, the optical modes are 10Ag + 11Bg, seen in Raman spectra alone; and 9Au + 9Bu, seen in infrared spectra alone.", "Only a few kinds of bond are examined in naming a mode's motion, so it may also stretch others.", "The lines are at their harmonic, transverse frequencies. Stability away from Γ wasn't calculated. Intensities are areas, averaged over directions and for a mole of the formula as it's written. A relative one has the largest as 100, and is null where symmetry forbids the line. Brackets give the direction of the field that is absorbed. Only the main shares of the kinetic energy are given.", "The remaining notes are on the crystal's structure and ground state.", "r²SCAN can choose the wrong magnetic order, or give one to a crystal that really has none."], "caution": "Some of these results are doubtful; see the notes after them.", "values": {"infrared_active_lines": 18, "strongest_line_cm-1": 621, "its_intensity_km_per_mol": 2024, "total_intensity_km_per_mol": 7341, "highest_polar_longitudinal_frequency_cm-1": 788, "lines": [{"frequency_cm-1": 110, "symmetry": "Ag", "relative_intensity": null, "raman_active": true, "kinetic_energy": "F 72%, O 22%"}, {"frequency_cm-1": 129, "symmetry": "Bu (⊥ b)", "relative_intensity": 3, "raman_active": false, "kinetic_energy": "F 96%"}, {"frequency_cm-1": 154, "symmetry": "Bg", "relative_intensity": null, "raman_active": true, "kinetic_energy": "F 51%, Nb 38%"}, {"frequency_cm-1": 167, "symmetry": "Ag", "relative_intensity": null, "raman_active": true, "kinetic_energy": "O 48%, Nb 36%, F 17%"}, {"frequency_cm-1": 167, "symmetry": "Au (∥ b)", "relative_intensity": 4, "raman_active": false, "kinetic_energy": "F 57%, Nb 38%"}, {"frequency_cm-1": 172, "symmetry": "Bg", "relative_intensity": null, "raman_active": true, "kinetic_energy": "F 76%, Nb 17%"}, {"frequency_cm-1": 190, "symmetry": "Bu (⊥ b)", "relative_intensity": 3, "raman_active": false, "kinetic_energy": "F 85%"}, {"frequency_cm-1": 199, "symmetry": "Au (∥ b)", "relative_intensity": 4, "raman_active": false, "kinetic_energy": "F 52%, Nb 45%"}, {"frequency_cm-1": 205, "symmetry": "Ag", "relative_intensity": null, "raman_active": true, "kinetic_energy": "Nb 69%, F 25%"}, {"frequency_cm-1": 212, "symmetry": "Bg", "relative_intensity": null, "raman_active": true, "kinetic_energy": "Nb 67%, F 29%"}, {"frequency_cm-1": 220, "symmetry": "Ag", "relative_intensity": null, "raman_active": true, "kinetic_energy": "F 60%, Nb 24%, O 16%"}, {"frequency_cm-1": 226, "symmetry": "Au (∥ b)", "relative_intensity": 0, "raman_active": false, "kinetic_energy": "F 50%, Nb 28%, O 22%"}, {"frequency_cm-1": 248, "symmetry": "Bg", "relative_intensity": null, "raman_active": true, "kinetic_energy": "Nb 49%, F 47%"}, {"frequency_cm-1": 259, "symmetry": "Bu (⊥ b)", "relative_intensity": 15, "raman_active": false, "kinetic_energy": "F 37%, Nb 32%, O 30%"}, {"frequency_cm-1": 275, "symmetry": "Bg", "relative_intensity": null, "raman_active": true, "kinetic_energy": "F 83%, Nb 17%"}, {"frequency_cm-1": 276, "symmetry": "Ag", "relative_intensity": null, "raman_active": true, "kinetic_energy": "F 50%, Nb 33%, O 17%"}, {"frequency_cm-1": 286, "symmetry": "Bu (⊥ b)", "relative_intensity": 6, "raman_active": false, "kinetic_energy": "O 58%, F 26%, Nb 15%"}, {"frequency_cm-1": 292, "symmetry": "Au (∥ b)", "relative_intensity": 10, "raman_active": false, "kinetic_energy": "F 45%, O 40%, Nb 15%"}, {"frequency_cm-1": 299, "symmetry": "Au (∥ b)", "relative_intensity": 4, "raman_active": false, "kinetic_energy": "F 55%, O 30%"}, {"frequency_cm-1": 325, "symmetry": "Ag", "relative_intensity": null, "raman_active": true, "kinetic_energy": "F 59%, Nb 32%"}, {"frequency_cm-1": 338, "symmetry": "Bu (⊥ b)", "relative_intensity": 6, "raman_active": false, "kinetic_energy": "Nb 68%, F 28%"}, {"frequency_cm-1": 354, "symmetry": "Bg", "relative_intensity": null, "raman_active": true, "kinetic_energy": "O 80%"}, {"frequency_cm-1": 355, "symmetry": "Au (∥ b)", "relative_intensity": 8, "raman_active": false, "kinetic_energy": "Nb 66%, F 26%"}, {"frequency_cm-1": 369, "symmetry": "Bu (⊥ b)", "relative_intensity": 27, "raman_active": false, "kinetic_energy": "O 51%, F 29%, Nb 20%", "motion": "stretches Nb–F and Nb–O"}, {"frequency_cm-1": 387, "symmetry": "Bg", "relative_intensity": null, "raman_active": true, "kinetic_energy": "Nb 71%, F 23%"}, {"frequency_cm-1": 401, "symmetry": "Ag", "relative_intensity": null, "raman_active": true, "kinetic_energy": "O 49%, F 27%, Nb 24%", "motion": "stretches Nb–O and Nb–F"}, {"frequency_cm-1": 407, "symmetry": "Ag", "relative_intensity": null, "raman_active": true, "kinetic_energy": "Nb 52%, F 44%", "motion": "stretches Nb–F"}, {"frequency_cm-1": 407, "symmetry": "Au (∥ b)", "relative_intensity": 2, "raman_active": false, "kinetic_energy": "O 56%, F 31%", "motion": "stretches Nb–F and Nb–O"}, {"frequency_cm-1": 423, "symmetry": "Bu (⊥ b)", "relative_intensity": 14, "raman_active": false, "kinetic_energy": "F 72%, O 23%", "motion": "stretches Nb–F"}, {"frequency_cm-1": 423, "symmetry": "Bg", "relative_intensity": null, "raman_active": true, "kinetic_energy": "O 64%, F 26%", "motion": "stretches Nb–O and Nb–F"}, {"frequency_cm-1": 431, "symmetry": "Bg", "relative_intensity": null, "raman_active": true, "kinetic_energy": "F 77%", "motion": "stretches Nb–F"}, {"frequency_cm-1": 439, "symmetry": "Au (∥ b)", "relative_intensity": 37, "raman_active": false, "kinetic_energy": "F 61%, O 31%", "motion": "stretches Nb–F"}, {"frequency_cm-1": 445, "symmetry": "Ag", "relative_intensity": null, "raman_active": true, "kinetic_energy": "F 46%, O 32%, Nb 22%", "motion": "stretches Nb–F"}, {"frequency_cm-1": 449, "symmetry": "Bu (⊥ b)", "relative_intensity": 37, "raman_active": false, "kinetic_energy": "F 82%", "motion": "stretches Nb–F"}, {"frequency_cm-1": 452, "symmetry": "Bg", "relative_intensity": null, "raman_active": true, "kinetic_energy": "F 74%, O 22%", "motion": "stretches Nb–F"}, {"frequency_cm-1": 621, "symmetry": "Bu (⊥ b)", "relative_intensity": 100, "raman_active": false, "kinetic_energy": "O 93%", "motion": "stretches Nb–O"}, {"frequency_cm-1": 621, "symmetry": "Au (∥ b)", "relative_intensity": 84, "raman_active": false, "kinetic_energy": "O 93%", "motion": "stretches Nb–O"}, {"frequency_cm-1": 672, "symmetry": "Ag", "relative_intensity": null, "raman_active": true, "kinetic_energy": "O 97%", "motion": "stretches Nb–O"}, {"frequency_cm-1": 749, "symmetry": "Bg", "relative_intensity": null, "raman_active": true, "kinetic_energy": "O 93%", "motion": "stretches Nb–O"}]}, "structure": {"cell": {"a": 12.983, "b": 5.188, "c": 5.721, "beta": 110.3}, "sites": [["Nb", "8f", 0.1599, 0.2453, 0.3134], ["O", "8f", 0.2008, 0.0409, 0.6402], ["F", "4e", 0, 0.1087, 0.25], ["F", "8f", 0.103, 0.4501, 0.9707]], "relaxed_in": "r²SCAN", "starting_structure": "a measured one from the Crystallography Open Database"}, "ground_state": {"method": "r²SCAN", "program": "dft", "energy_above_hull_meV_per_atom": 0, "magnetic_order": "antiferromagnetic", "kind_of_order_is_decided_in_this_method": false}, "notes_on_the_results": {"notes": ["The second strongest line, at 621 cm⁻¹, is 84% as strong as the strongest, so a small error could make them change places.", "The Born charges, as means over directions and each element's atoms, are 4.65 for Nb, −2.37 for O and −1.52 for F. A line's dipole needn't follow from the mean Born charges, since their principal values run from 3.06 to 6.72 for Nb, from −5.57 to −0.41 for O and from −3.71 to −0.33 for F.", "The remaining notes are on the crystal's structure and ground state.", "The magnetic order is undecided, since the lowest states are too close to rank with confidence.", "The gap depends on the order: in r²SCAN and on the same k-points, another state, with a net moment of 1.0 μB per formula unit, has a gap that is 0.07 eV narrower.", "In r²SCAN, a gap as narrow as this crystal's is often half the real one, or less."]}, "run_times": {"this_property": ["r²SCAN finite-difference Γ-point phonons with their ground state (28 atoms, 120 k-points, spin-polarised): 41 min on 16 vCPUs (AMD EPYC).", "r²SCAN single point with Berry-phase polarisation, 22 runs (28 atoms, 147 k-points, spin-polarised): 2.6 to 6.4 min each on 16 vCPUs (AMD EPYC), summing to 1.8 h.", "HSE06 single point (28 atoms, 24 k-points, spin-polarised): 58 s on 16 vCPUs (AMD EPYC).", "HSE06 DFPT permittivity and Born charges with their ground state (28 atoms, 24 k-points, spin-polarised): 59 min on 32 vCPUs (AMD EPYC).", "Together these used 72 vCPU-hours."]}}